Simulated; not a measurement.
{"material": "Ca(001) on ZrO₂(−111) (baddeleyite structure)", "family": "metal films on ceramics with which they would react", "design": {"metal": "Ca(001)", "substrate": "ZrO2(-111)"}, "interface": "Ca(001) on ZrO₂(−111) (baddeleyite structure)", "metal_structure": "fcc", "model": "A clean film on a clean face, at 0 K. It is strained to a common cell with at least six of its atoms to a layer, and never to a smaller one or a multiple of that, even where the two lattices match, so it usually meets the face at many different sites. The work of adhesion is the work to part them, or twice the metal's surface energy if that is less. The contact angle follows from it by the Young–Dupré equation.", "method": "r²SCAN+rVV10 with PAW at 450 eV, in the DFT code. The learned potential PET-MAD searched for the face's reconstruction and the film's placing, and DFT relaxed the lowest that it found, with the ceramic's lower half held and the film's outer layers rigid. There is no dipole correction. Each material's crystal and surface energy, and an insulator's band edges, were calculated once beforehand, and aren't among this design's timed runs.", "check_against_measurements": {"summary": "This method failed its check. On 45 pairs that would react, changes in the work of adhesion were 1.3 J/m² from those of liquid drops, mostly read at second hand, where 0.45 was allowed and predicting none gives 0.94. Under half of the large changes had the right sign. The drops' works were divided by 0.78, for temperature. A real drop lies on the products of its reaction, while this film lies on the unreacted crystal. The angle was not scored, and the height and any barrier are unchecked.", "properties": {}}, "warnings": ["To fit the cell, the film is strained by over 7% in one direction, far more than a thick film would hold. The work to part is that strained film's, while the metal's surface energy, which sets the contact angle and caps the work of adhesion, is the unstrained one.", "A barrier below about 1 eV may be no barrier at all, since r²SCAN's Fermi level stops near its own conduction edge, which lies up to 0.8 eV below HSE06's."], "caution": "Some of these results are doubtful; see the notes after them.", "work_of_adhesion_J_per_m2": 1.1, "work_to_part_J_per_m2": 1.3, "work_to_part_before_sides_relax_J_per_m2": 1.86, "work_to_part_by_PET_MAD_J_per_m2": 1.2, "given_back_as_sides_relax_J_per_m2": {"film": 0.09, "ceramic": 0.47}, "contact_angle_degrees": 0, "metal_surface_energy_J_per_m2": 0.55, "ceramic_surface_energy_mean_of_both_faces_J_per_m2": 1.38, "first_layer_above_highest_ceramic_atom_angstrom": 1.45, "first_layer_to_nearest_ceramic_atom": {"Ca–O": {"least_angstrom": 2.26, "mean_angstrom": 2.33, "film_atoms": 6, "film_atoms_near_the_least": 6, "near_means_within_angstrom": 0.35}, "Ca–Zr": {"least_angstrom": 3.19, "mean_angstrom": 3.28, "film_atoms": 6, "film_atoms_near_the_least": 6, "near_means_within_angstrom": 0.35}}, "in_the_top_angstrom_of_a_cell_of_the_bare_face": "4 O and 1 Zr", "area_angstrom2": 88.7, "film_principal_strains": [0.038, -0.0747], "angle_as_laid_between_film_shortest_in_plane_bond_and_face_shortest_repeat_degrees": 33.3, "k_mesh": [4, 2, 1], "electron_barrier_with_HSE06_edges_eV": 0.69, "ceramic_HSE06_gap_on_its_mesh_eV": 5.23, "barrier_range_over_the_middle_atoms_eV": 0.77, "barrier_definition": "The bulk's HSE06 conduction edge, lined up on the electrostatic potential at the slab's middle atoms, less the slab's r²SCAN+rVV10 Fermi level. The range is the span of those atoms' line-ups. That span is between single sites of a thin, relaxed slab, and isn't the mean's error. In 173 test designs the innermost atoms alone moved the mean by at most about 0.25 eV.", "bulk_HSE06_and_r2SCAN_edges_seconds_on_16_CPUs": 103, "crystals": ["ZrO₂ is indexed in P21/c, with a = 5.131 Å, b = 5.232 Å, c = 5.290 Å, β = 99.2°, as DFT relaxed it."], "structure_relaxed_by_PET_MAD": {"cell_angstrom": [[-3.5, 6.566, 0.0], [-10.009, -6.566, 0.0], [0.0, 0.0, 30.161]], "elements": ["O", "O", "O", "O", "O", "O", "Zr", "Zr", "O", "O", "Zr", "Zr", "Zr", "Zr", "O", "O", "Zr", "Zr", "O", "O", "O", "O", "O", "O", "O", "O", "O", "O", "O", "O", "Zr", "Zr", "O", "O", "Zr", "Zr", "Zr", "Zr", "O", "O", "Zr", "Zr", "O", "O", "O", "O", "O", "O", "O", "O", "O", "O", "O", "O", "Zr", "Zr", "O", "O", "Zr", "Zr", "Zr", "Zr", "O", "O", "Zr", "Zr", "O", "O", "O", "O", "O", "O", "Ca", "Ca", "Ca", "Ca", "Ca", "Ca", "Ca", "Ca", "Ca", "Ca", "Ca", "Ca", "Ca", "Ca", "Ca", "Ca", "Ca", "Ca", "Ca", "Ca", "Ca", "Ca", "Ca", "Ca"], "positions_angstrom": [[-5.027, 1.572, 5.5], [-8.282, -4.994, 5.5], [-2.052, 2.448, 5.938], [-8.807, 2.448, 5.938], [-3.531, 5.801, 6.017], [-6.785, -0.765, 6.017], [-10.053, -5.068, 6.373], [-6.798, 1.498, 6.373], [-9.896, -2.932, 6.358], [-6.641, 3.634, 6.358], [-11.909, -2.158, 6.643], [-5.154, -2.158, 6.643], [-8.573, -1.451, 6.913], [-5.319, 5.115, 6.913], [-10.539, -0.566, 6.698], [-3.784, -0.566, 6.698], [-3.656, 1.501, 6.938], [-10.41, 1.501, 6.938], [-3.859, 3.671, 7.44], [-7.114, -2.895, 7.44], [-1.655, 0.525, 7.634], [-8.41, 0.525, 7.634], [-5.624, 1.45, 7.989], [-8.879, -5.116, 7.989], [-11.662, -2.476, 8.623], [-4.908, -2.476, 8.623], [-8.859, -1.76, 9.0], [-5.605, 4.805, 9.0], [-3.384, 1.708, 9.226], [-10.139, 1.708, 9.226], [-3.63, 3.917, 9.546], [-6.884, -2.649, 9.546], [-3.412, 5.962, 9.634], [-6.666, -0.604, 9.634], [-1.88, 0.29, 9.808], [-8.634, 0.29, 9.808], [-5.365, 0.954, 9.969], [-8.62, -5.611, 9.969], [-10.586, -4.707, 10.168], [-7.338, 1.855, 10.175], [-10.37, -2.671, 10.245], [-7.107, 3.884, 10.216], [-10.594, -0.464, 10.584], [-3.824, -0.473, 10.56], [-5.117, 2.988, 10.809], [-8.379, -3.563, 10.806], [-2.345, 3.749, 11.194], [-5.584, -2.752, 11.156], [-8.407, -0.192, 11.865], [-1.636, -0.146, 11.865], [-5.593, 0.676, 12.144], [-12.357, 0.695, 12.197], [-10.125, -2.446, 12.399], [-6.864, 4.128, 12.377], [-10.311, -0.209, 12.757], [-3.561, -0.27, 12.701], [-3.478, 1.767, 13.12], [-10.208, 1.843, 12.963], [-5.485, 2.626, 12.972], [-8.701, -3.888, 12.964], [-2.12, 3.358, 13.157], [-5.35, -3.132, 13.103], [-4.128, 4.186, 13.612], [-7.348, -2.333, 13.611], [-7.047, -0.229, 13.397], [-0.323, -0.259, 13.441], [-10.62, -4.607, 13.81], [-7.456, 1.968, 13.696], [-11.874, -1.204, 13.862], [-5.098, -1.152, 13.914], [-9.123, -0.301, 14.536], [-2.358, -0.427, 14.464], [-14.975, -2.151, 15.837], [-11.116, -0.833, 15.948], [-18.176, -5.13, 15.887], [-17.687, 0.321, 15.768], [-13.927, 1.881, 16.097], [-21.028, -2.176, 15.94], [-17.939, -2.377, 18.867], [-14.564, -0.263, 19.092], [-11.109, 1.797, 18.904], [-16.143, -5.654, 19.02], [-12.793, -3.516, 18.923], [-9.349, -1.482, 19.157], [-15.316, -3.014, 21.887], [-11.979, -0.825, 21.887], [-18.652, -5.202, 21.887], [-17.066, 0.269, 21.887], [-13.729, 2.458, 21.887], [-20.402, -1.919, 21.887], [-17.859, -2.466, 24.661], [-14.522, -0.278, 24.661], [-11.186, 1.911, 24.661], [-16.109, -5.749, 24.661], [-12.772, -3.561, 24.661], [-9.436, -1.372, 24.661]]}, "structure_relaxed_by_DFT": {"cell_angstrom": [[-3.5, 6.566, 0.0], [-10.009, -6.566, 0.0], [0.0, 0.0, 30.161]], "elements": ["O", "O", "O", "O", "O", "O", "Zr", "Zr", "O", "O", "Zr", "Zr", "Zr", "Zr", "O", "O", "Zr", "Zr", "O", "O", "O", "O", "O", "O", "O", "O", "O", "O", "O", "O", "Zr", "Zr", "O", "O", "Zr", "Zr", "Zr", "Zr", "O", "O", "Zr", "Zr", "O", "O", "O", "O", "O", "O", "O", "O", "O", "O", "O", "O", "Zr", "Zr", "O", "O", "Zr", "Zr", "Zr", "Zr", "O", "O", "Zr", "Zr", "O", "O", "O", "O", "O", "O", "Ca", "Ca", "Ca", "Ca", "Ca", "Ca", "Ca", "Ca", "Ca", "Ca", "Ca", "Ca", "Ca", "Ca", "Ca", "Ca", "Ca", "Ca", "Ca", "Ca", "Ca", "Ca", "Ca", "Ca"], "positions_angstrom": [[-5.027, 1.572, 5.5], [-8.282, -4.994, 5.5], [-2.052, 2.448, 5.938], [-8.807, 2.448, 5.938], [-3.531, 5.801, 6.017], [-6.785, -0.765, 6.017], [-10.053, -5.068, 6.373], [-6.798, 1.498, 6.373], [-9.896, -2.932, 6.358], [-6.641, 3.634, 6.358], [-11.909, -2.158, 6.643], [-5.154, -2.158, 6.643], [-8.573, -1.451, 6.913], [-5.319, 5.115, 6.913], [-10.539, -0.566, 6.698], [-3.784, -0.566, 6.698], [-3.656, 1.501, 6.938], [-10.41, 1.501, 6.938], [-3.859, 3.671, 7.44], [-7.114, -2.895, 7.44], [-1.655, 0.525, 7.634], [-8.41, 0.525, 7.634], [-5.624, 1.45, 7.989], [-8.879, -5.116, 7.989], [-11.662, -2.476, 8.623], [-4.908, -2.476, 8.623], [-8.859, -1.76, 9.0], [-5.605, 4.805, 9.0], [-3.384, 1.708, 9.226], [-10.139, 1.708, 9.226], [-3.63, 3.917, 9.546], [-6.884, -2.649, 9.546], [-3.412, 5.962, 9.634], [-6.666, -0.604, 9.634], [-1.88, 0.29, 9.808], [-8.634, 0.29, 9.808], [-5.365, 0.954, 9.969], [-8.62, -5.611, 9.969], [-10.6, -4.703, 10.158], [-7.35, 1.862, 10.162], [-10.378, -2.662, 10.265], [-7.124, 3.898, 10.231], [-10.606, -0.469, 10.55], [-3.838, -0.475, 10.525], [-5.137, 2.99, 10.774], [-8.389, -3.567, 10.78], [-2.344, 3.814, 11.163], [-5.587, -2.7, 11.147], [-8.409, -0.263, 11.809], [-1.627, -0.224, 11.81], [-5.598, 0.677, 12.12], [-12.352, 0.696, 12.168], [-10.122, -2.483, 12.398], [-6.863, 4.103, 12.367], [-10.323, -0.206, 12.765], [-3.555, -0.256, 12.697], [-3.421, 1.792, 12.85], [-10.141, 1.849, 12.79], [-5.436, 2.631, 12.918], [-8.664, -3.908, 12.973], [-2.074, 3.325, 13.149], [-5.31, -3.17, 13.12], [-4.151, 4.14, 13.61], [-7.348, -2.383, 13.628], [-7.071, -0.264, 13.356], [-0.32, -0.284, 13.404], [-10.634, -4.671, 13.732], [-7.405, 1.914, 13.64], [-11.91, -1.223, 13.804], [-5.128, -1.141, 13.848], [-9.118, -0.315, 14.447], [-2.387, -0.451, 14.401], [-15.001, -2.205, 15.809], [-11.225, -0.83, 15.921], [-18.304, -5.184, 15.838], [-17.766, -0.05, 15.802], [-14.019, 1.831, 16.048], [-21.024, -2.195, 15.961], [-17.915, -2.504, 18.804], [-14.548, -0.332, 19.031], [-11.144, 1.78, 18.834], [-16.203, -5.81, 18.903], [-12.849, -3.605, 18.779], [-9.447, -1.529, 19.093], [-15.343, -3.073, 21.768], [-12.006, -0.884, 21.768], [-18.679, -5.261, 21.768], [-17.093, 0.21, 21.768], [-13.756, 2.399, 21.768], [-20.429, -1.978, 21.768], [-17.886, -2.526, 24.542], [-14.549, -0.337, 24.542], [-11.213, 1.852, 24.542], [-16.136, -5.808, 24.542], [-12.8, -3.62, 24.542], [-9.463, -1.431, 24.542]]}, "work_of_adhesion_is_capped": "The calculated work to part is larger than the metal's own work of cohesion, so the work of adhesion is the latter. The work to part is the interface's, and a margin of under about 0.1 J/m² doesn't settle which would break first.", "notes_on_the_results": {"warnings": ["The first layer's atoms have moved sideways against one another by 0.7 Å in rms, so that layer has turned or rearranged under the rest of the film, and the results are for that structure. In PET-MAD this placing takes 1.20 J/m² to part, against a median of 1.20 for all 16.", "By PET-MAD's energies of known phases, these two would react, by 0.32 eV an atom. This is their contact before any new phase has grown."]}, "run_times": ["search of a film's placings with PET-MAD (96 atoms): 85 s on 16 vCPUs (AMD EPYC).", "r²SCAN+rVV10 relaxation of a slab, 5 runs (24 to 96 atoms): 49 to 226 s each on 16 vCPUs (AMD EPYC, Intel Xeon).", "r²SCAN+rVV10 levels of a slab (96 atoms): 57 s on 16 vCPUs (AMD EPYC)."]}